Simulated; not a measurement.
{"formula": "Pd8In2P", "space_group": "Immm", "property": "electric field gradients and quadrupole couplings", "method": {"name": "r²SCAN", "program": "dft", "known_error": "In our tests on 74 crystals, 83 quadrupole couplings of various elements lay typically 10% from the measured ones, and within 25% four times in five, though small ones can be far off."}, "notes": ["The gradients are for atoms at rest. Vzz is the tensor's principal value of largest size. A coupling is the size of eQVzz/h, for the isotope's tabulated quadrupole moment Q (Stone, IAEA, INDC(NDS)-0833, 2021). A site's number counts its element's sites in the structure's order.", "Spin–orbit coupling is left out, which can move the gradients at and beside In. In our tests it moved some heavy elements' by next to nothing, and Bi's in Bi₂Se₃ by over half."], "caution": "Some of these results are doubtful; see the notes after them.", "structure": {"cell": {"a": 4.519, "b": 5.68, "c": 13.602}, "sites": [["Pd", "4g", 0, 0.2435, 0], ["Pd", "4i", 0, 0, 0.1899], ["Pd", "8l", 0, 0.2447, 0.3711], ["In", "4j", 0.5, 0, 0.3152], ["P", "2b", 0, 0.5, 0.5]], "relaxed_in": "r²SCAN", "starting_structure": "a calculated one from the Alexandria database"}, "values": {"sites": {"Pd1": {"Vzz_1e21_V_per_m2": null}, "Pd2": {"Vzz_1e21_V_per_m2": null}, "Pd3": {"Vzz_1e21_V_per_m2": null}, "In": {"Vzz_1e21_V_per_m2": -6.03, "asymmetry": 0.05, "Vzz_axis": "along a", "isotope": "115In", "quadrupole_coupling_size_MHz": 113, "highest_NQR_line_MHz": 18.8}, "P": {"Vzz_1e21_V_per_m2": 6.11, "asymmetry": 0.46}}}, "ground_state": {"method": "r²SCAN", "program": "dft", "energy_above_hull_meV_per_atom": 68, "magnetic_order": "none"}, "notes_on_the_results": {"notes": ["In 10²¹ V/m², Vzz comes out as +1.37 (asymmetry 0.94) at Pd1, +2.42 (asymmetry 0.07) at Pd2 and +2.58 (asymmetry 0.29) at Pd3. That isn't given as a value, since it's what is left of large parts that cancel, on which our codes have disagreed.", "By Löwdin's projections, In's p orbital along the axis of Vzz holds 0.75 electrons, and the two across it 0.69 each on average. These counts move charge from anions to cations, so they compare only between sites with like neighbours, and to about 0.03 electron. In our tests an imbalance of under 0.2 electron followed the gradient poorly.", "At P, a coarser mesh of k-points may change the gradient by up to a quarter, or by 0.04 × 10²¹ V/m² where it is small.", "Where the asymmetry is near 1, Vzz's sign and axis say little."]}, "run_times": {"this_property": ["r²SCAN single point with electric field gradients (11 atoms, 1,125 k-points): 19 s on 16 vCPUs (Intel Xeon).", "r²SCAN single point with electric field gradients (11 atoms, 540 k-points): 43 s on 4 vCPUs (Intel Xeon).", "r²SCAN single point (11 atoms, 540 k-points): 71 s on 4 vCPUs (Intel Xeon).", "Together these used 13 vCPU-minutes."]}}